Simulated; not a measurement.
{"formula": "NdFeSi2", "space_group": "Cmcm", "property": "orbital make-up of the electronic states", "method": {"name": "r²SCAN, with Löwdin's projections of the states", "program": "our DFT code", "known_error": "In our tests on 61 crystals, our DFT code and VASP agreed within 0.05 eV on a centre and 1 point on a share nine times in ten, but another choice of orbitals often changes a share by 10 to 60% of itself, and typically moves a centre by 0.1 eV, or by 0.3 for an early metal's d and 0.7 for a metal's p."}, "notes": ["Our DFT code projects the states on free atoms' orbitals, made orthogonal by Löwdin's method, and our own script averages over energy, so counts and shares are approximate.", "A shell's centre is the mean energy of the middle 80% of its filled states, over all its element's atoms, and its marks are the means around their 10% and 90% points. Its count includes its share of the bonds, so a formally empty shell has one too.", "Energies are from the Fermi level, and states are counted down to −12 eV, or −17 for Nd 5d and Si 3p. A shell may have gaps between its marks, so its centre is a mean and needn't be a level. Weight in a distant band can pull a mark far out, and the centre too.", "Densities of states are of both spins, and are converged to about 5%, except beside narrow peaks and in dips. Those at the Fermi level are averaged over about 0.1 eV, so beside a steep edge they take in its tail.", "The rest of the states lies in shells that aren't named, such as most elements' outer s, or in no orbital, as between the atoms. Most metals' empty p shells aren't projected on, so their neighbours' counts and shares take in part of that weight.", "The d shell of Nd is wide enough to take in part of the neighbours' states, so its weight in the filled states and at the Fermi level can be too high.", "The remaining notes are on the crystal's structure and ground state.", "A real form can lie above another if it is made at high pressure or temperature. DFT can also misrank two forms, as r²SCAN puts rutile above anatase, and hcp Co above bcc.", "Nd is calculated as trivalent, with its 4f electrons held in the core, so their moment and levels are left out. Its PAW file is pslibrary's, regenerated with an added f projector that was set by agreement with VASP.", "r²SCAN puts the magnetic metals Cr, Fe and Co too low in energy beside many of their compounds, so one that has been made can seem unstable, most of all where that element is among its competing phases.", "r²SCAN can give a metal moments that are too large, or that the real one lacks, and can choose the wrong order."], "caution": "The crystal's structure or ground state is in some doubt; see the notes after the results.", "structure": {"cell": {"a": 4.12, "b": 17.057, "c": 4.04}, "sites": [["Nd", "4c", 0, 0.1042, 0.25], ["Fe", "4c", 0, 0.7495, 0.25], ["Si", "4c", 0, 0.318, 0.25], ["Si", "4c", 0, 0.4633, 0.25]], "relaxed_in": "r²SCAN", "starting_structure": "a measured one from the Crystallography Open Database"}, "values": {"filled_shells": {"Nd 5d": {"electrons_per_atom": 2.4, "centre_eV": -2.69, "lower_mark_eV": -8.0, "upper_mark_eV": -0.5}, "Fe 3d": {"electrons_per_atom": 6.9, "centre_eV": -2.35, "lower_mark_eV": -4.1, "upper_mark_eV": -0.6}, "Si 3p": {"electrons_per_atom": 2.9, "centre_eV": -3.56, "lower_mark_eV": -7.1, "upper_mark_eV": -1.3}}, "states_at_the_fermi_level_per_eV_per_atom": 0.38, "mean_states_per_eV_per_atom_in_ranges_from_the_fermi_level": {"−1.5 to 0 eV": 0.66, "−0.3 to 0 eV": 0.43, "0 to 0.3 eV": 0.45, "0 to 1.5 eV": 0.52}, "shares_at_the_fermi_level_percent": {"Fe 3d": 51, "Nd 5d": 23, "Si 3p": 16, "the rest": 11}, "states_at_the_fermi_level_per_eV_per_atom_of_its_element": {"Nd 5d": 0.35, "Fe 3d": 0.77, "Si 3p": 0.12}}, "ground_state": {"method": "r²SCAN", "program": "our DFT code", "energy_above_hull_meV_per_atom": 6, "magnetic_order_without_4f_moments": "antiferromagnetic"}, "notes_on_the_results": {"notes": ["Within 1.5 eV of the Fermi level the density of states, per eV and atom and averaged over about 0.1 eV, is highest (0.89) at −0.70 eV. Within 1.5 eV of the Fermi level it is lowest (0.37) at +0.05 eV.", "The remaining notes are on the crystal's structure and ground state.", "The crystal lies 6 meV per atom above another structure of this formula, one built by analogy with a form of SmFeSi₂, in space group P2_1/m.", "In its magnetic order, a distortion strains the crystal by up to 0.9%, which is averaged out in the structure that is given."]}, "run_times": {"this_property": ["Our DFT code, r²SCAN single point with density of states (16 atoms, 168 k-points, 1,152-point k-mesh for the density of states, spin-polarised): 6.8 min on 16 vCPUs (AMD EPYC)."]}}